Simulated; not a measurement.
{"formula": "LiBa4Y2Cu5O14", "space_group": "Fmm2", "property": "Bader charges", "method": {"name": "r²SCAN, with Bader's analysis of the density", "program": "our DFT code", "known_error": "In our tests on over 100 crystals, our DFT code's and VASP's mean charges of an element differed by 0.01 e in the median, and by about 0.3 e at most, in perchlorates, where our DFT code's match a calculation with all the electrons."}, "notes": ["Sites are numbered by element in the order of the structure's list, and are given only where an element's atoms differ by 0.05 e or more.", "A Bader charge is not an oxidation state: in a salt it's usually smaller, and in an alloy it also counts how the atoms share the space.", "Our own script averages the atoms' charges, and gives any maximum of the density on a bond between two like atoms of a non-metal or metalloid to those atoms.", "Electrons between the atoms, as in an electride, count as an atom's unless the density has a maximum there.", "The remaining notes are on the crystal's structure and ground state.", "Without a U, r²SCAN can turn an insulating oxide or halide with moments into a metal.", "r²SCAN can give a metal moments that are too large, or that the real one lacks, and can choose the wrong order."], "structure": {"cell": {"a": 7.616, "b": 7.723, "c": 23.316}, "sites": [["Li", "4a", 0, 0, 0], ["Ba", "8b", 0.25, 0.25, 0.0731], ["Ba", "8b", 0.25, 0.25, 0.2568], ["Y", "8b", 0.25, 0.25, 0.4172], ["Cu", "4a", 0, 0, 0.1651], ["Cu", "4a", 0, 0, 0.3424], ["Cu", "4a", 0, 0, 0.4807], ["Cu", "4a", 0, 0, 0.6666], ["Cu", "4a", 0, 0, 0.8417], ["O", "4a", 0, 0, 0.0858], ["O", "4a", 0, 0, 0.244], ["O", "4a", 0, 0, 0.5887], ["O", "4a", 0, 0, 0.7457], ["O", "8c", 0, 0.2381, 0.476], ["O", "8c", 0, 0.2498, 0.1657], ["O", "8c", 0, 0.2496, 0.8538], ["O", "8d", 0.2413, 0, 0.4758], ["O", "8d", 0.2499, 0, 0.8536]], "relaxed_in": "r²SCAN", "starting_structure": "a calculated one from the Materials Project"}, "values": {"mean_charges_e": {"Li": 0.9, "Ba": 1.55, "Y": 2.24, "Cu": 1.14, "O": -1.23}, "charges_of_unlike_sites_e": {"Cu1": 1.1, "Cu2": 1.14, "Cu3": 1.21, "Cu4": 1.09, "Cu5": 1.15, "O1": -1.29, "O2": -1.22, "O3": -1.2, "O4": -1.24, "O5": -1.27, "O6": -1.15, "O7": -1.25, "O8": -1.27, "O9": -1.25}, "mean_basin_volumes_Å3": {"Li": 3.0, "Ba": 21.8, "Y": 11.9, "Cu": 10.5, "O": 12.6}}, "ground_state": {"method": "r²SCAN", "program": "our DFT code", "energy_above_hull_meV_per_atom": 7, "magnetic_order": "ferrimagnetic"}, "notes_on_the_results": {"notes": ["The remaining notes are on the crystal's structure and ground state.", "The crystal's relaxation began in space group Cm with 26 atoms in the primitive cell, and ended within 0.03 Å of the higher symmetry of space group Fmm2.", "Its opposed Cu moments are equal, as in an antiferromagnet, and it counts as ferrimagnetic only because no symmetry relates their sites."]}, "run_times": {"this_property": ["Our DFT code, r²SCAN single point with Bader charges (26 atoms, 324 k-points, spin-polarised): 2.2 min on 16 vCPUs (AMD EPYC)."]}}